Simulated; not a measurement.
{"formula": "Mg3Ir", "space_group": "Pnma", "property": "Mössbauer parameters", "of": {"nucleus": "193Ir"}, "method": {"name": "r²SCAN", "program": "dft", "known_error": "These runs use's own PAW data, which differ from the ground state's."}, "notes": ["Spin–orbit coupling is left out, which can move the gradients at and beside Ir. In our tests it moved some heavy elements' by next to nothing, and Bi's in Bi₂Se₃ by over half."], "caution": "The crystal's structure or ground state is in some doubt; see the notes after the results.", "structure": {"cell": {"a": 7.478, "b": 8.05, "c": 5.021}, "sites": [["Mg", "4c", 0.0221, 0.25, 0.0789], ["Mg", "8d", 0.1702, 0.0668, 0.5919], ["Ir", "4c", 0.367, 0.25, 0.9336]], "relaxed_in": "r²SCAN", "starting_structure": "a calculated one from the Alexandria database"}, "values": {"sites": {"Ir": {"isomer_shift_mm_per_s": 1.26, "quadrupole_splitting_mm_per_s": -0.91, "Vzz_1e21_V_per_m2": -5.51, "asymmetry": 0.66, "Vzz_axis": "at 87° to its shortest bond (to Mg)"}}}, "ground_state": {"method": "r²SCAN", "program": "dft", "energy_above_hull_meV_per_atom": 24, "magnetic_order": "none"}, "notes_on_the_results": {"notes": ["The parameters are for atoms at rest. Velocities are for the γ ray of 73 keV. The splitting has the sign of eQVzz, for the ground level's tabulated quadrupole moment Q of +751 mb (Stone, IAEA, INDC(NDS)-0833, 2021).", "By Löwdin's projections in the DFT code, Ir's d orbitals hold 8.91 electrons, and dxy + dx²−y² − (dxz + dyz)/2 − dz² is 0.00, with z along the axis of Vzz. These counts move charge from anions to cations, so they compare only between sites with like neighbours, and to about 0.03 electron. A positive imbalance makes Vzz more positive, but uneven p orbitals, which aren't counted, often outweigh it.", "The isomer shift is against Ir metal, from the density at the nucleus by a straight line that is fitted to the measured shifts of 7 sites. So few sites make the known error itself unsure, and five of them are complex ions, which we calculated in salts of our own choice.", "The remaining notes are on the crystal's structure and ground state.", "Started from a learned potential's guess instead, DFT relaxes the crystal into another form, with space group P6_3/mmc and 18.40 Å³ per atom, which is 9 meV per atom lower.", "The crystal lies 24 meV per atom above another structure of this formula, one from the Materials Project in space group P6_3cm."]}, "run_times": {"this_property": ["r²SCAN single point with electric field gradients (16 atoms, 648 k-points): 90 s on 4 vCPUs (Intel Xeon).", "r²SCAN single point with electric field gradients on a coarser k-mesh as a check (16 atoms, 300 k-points): 95 s on 4 vCPUs (Intel Xeon).", "r²SCAN single point (16 atoms, 300 k-points): 11 s on 16 vCPUs (AMD EPYC).", "Together these used 15 vCPU-minutes."]}}